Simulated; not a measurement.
{"formula": "SrSb5", "space_group": "C2/m", "property": "Mössbauer parameters", "of": {"nucleus": "121Sb"}, "method": {"name": "r²SCAN+rVV10", "program": "dft", "known_error": "In our tests its isomer shifts missed 16 measured ones by 0.5 mm/s on average, and its quadrupole couplings missed 83 measured ones of various elements, three of them Sb's, by 10% in the median."}, "notes": ["The parameters are for atoms at rest. Velocities are for the γ ray of 37.13 keV. The coupling is eQVzz, for the ground level's tabulated quadrupole moment Q of −543 mb (Stone, IAEA, INDC(NDS)-0833, 2021). A site's number counts its element's sites in the structure's order.", "The isomer shift is against InSb, from the density at the nucleus by a straight line that is fitted to the measured shifts of 16 sites. In our tests that line put InSb itself at +0.47 mm/s, and not at zero. How well it ranks similar crystals hasn't been tested.", "Spin–orbit coupling is left out, which can move the gradients at and beside Sb. In our tests it moved some heavy elements' by next to nothing, and Bi's in Bi₂Se₃ by over half."], "values": {"sites": {"Sb1": {"isomer_shift_mm_per_s": -2.31, "quadrupole_coupling_mm_per_s": 13.16, "Vzz_1e21_V_per_m2": -30.0, "asymmetry": 0.08, "Vzz_axis": "at 80° to its shortest bond (to Sb)"}, "Sb2": {"isomer_shift_mm_per_s": -2.18, "quadrupole_coupling_mm_per_s": 8.15, "Vzz_1e21_V_per_m2": -18.6, "asymmetry": 0.8, "Vzz_axis": "at 61° to its shortest bond (to Sb)"}, "Sb3": {"isomer_shift_mm_per_s": -2.22, "quadrupole_coupling_mm_per_s": -5.0, "Vzz_1e21_V_per_m2": 11.4, "asymmetry": 0.5, "Vzz_axis": "at 33° to its shortest bond (to Sb)"}}, "mean_isomer_shift_mm_per_s": -2.22}, "structure": {"cell": {"a": 13.54, "b": 4.43, "c": 6.599, "beta": 113.61}, "sites": [["Sr", "2a", 0, 0, 0], ["Sb", "2c", 0, 0, 0.5], ["Sb", "4i", 0.3271, 0, 0.1061], ["Sb", "4i", 0.337, 0, 0.5477]], "relaxed_in": "r²SCAN+rVV10", "starting_structure": "a calculated one from the Alexandria database"}, "ground_state": {"method": "r²SCAN+rVV10", "program": "dft", "energy_above_hull_meV_per_atom": 101, "magnetic_order": "none"}, "notes_on_the_results": {"notes": ["By Löwdin's projections, Sb1's valence shell holds 1.74 s and 3.37 p electrons, of which the p orbital along the axis of Vzz holds 1.31 electrons, and the two across it 1.03 each on average; Sb2's valence shell holds 1.71 s and 3.24 p electrons, of which the p orbital along the axis of Vzz holds 1.22 electrons, and the two across it 1.01 each on average; Sb3's valence shell holds 1.73 s and 3.24 p electrons, of which the p orbital along the axis of Vzz holds 0.99 electrons, and the two across it 1.13 each on average. These counts move charge from anions to cations, so they compare only between sites with like neighbours, and to about 0.03 electron. In our tests such counts followed large changes of a gradient, but not always those of about 10%. In a few test crystals an s electron was worth about −19 mm/s of shift, and a p electron +1."]}, "run_times": {"this_property": ["r²SCAN+rVV10 single point with electric field gradients, 2 runs (6 atoms): 18 s (1,125 k-points) and 44 s (2,520 k-points) on 16 vCPUs (Intel Xeon).", "r²SCAN+rVV10 single point (6 atoms, 480 k-points): 14 s on 16 vCPUs (Intel Xeon).", "Together these used 20 vCPU-minutes."]}}